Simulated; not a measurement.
{"formula": "Sn", "space_group": "I4_1/amd", "property": "Mössbauer parameters", "of": {"nucleus": "119Sn"}, "method": {"name": "r²SCAN", "program": "dft", "known_error": "In our tests its isomer shifts missed 27 measured ones by 0.12 mm/s on average, and its splittings were typically a quarter off, and too large for tin(II)."}, "notes": ["The parameters are for atoms at rest. The splitting has the sign of eQVzz, for the excited nucleus's tabulated quadrupole moment Q of −132 mb (Stone, IAEA, INDC(NDS)-0833, 2021).", "The isomer shift is against CaSnO₃ or SnO₂, from the density at the nucleus by a straight line that is fitted to measured shifts. How well it ranks similar crystals hasn't been tested.", "Spin–orbit coupling is left out, which can move the gradients at and beside Sn. In our tests it moved some heavy elements' by next to nothing, and Bi's in Bi₂Se₃ by over half.", "The remaining notes are on the crystal's structure and ground state.", "A real form can lie above another if it is made at high pressure or temperature. DFT can also misrank two forms, as r²SCAN puts rutile above anatase, and hcp Co above bcc.", "r²SCAN puts grey tin, the reference for Sn, about 0.1 eV per atom too far below white tin, the metal (against the real difference in Mehl et al., arXiv:2010.07168). So a metal's formation energy can be about 0.1 eV too high for each Sn atom, as our fit to measured intermetallics also finds, with a wide scatter. That changes its energy above the hull only where elemental Sn is a competing phase."], "caution": "The crystal's structure or ground state is in some doubt; see the notes after the results.", "structure": {"origin_choice": 2, "cell": {"a": 5.881, "c": 3.19}, "sites": [["Sn", "4a", 0, 0.75, 0.125]], "relaxed_in": "r²SCAN", "starting_structure": "a measured one from the Crystallography Open Database"}, "values": {"sites": {"Sn": {"isomer_shift_mm_per_s": 2.49, "quadrupole_splitting_mm_per_s": -0.34, "Vzz_1e21_V_per_m2": 4.06, "asymmetry": 0, "Vzz_axis": "along c (towards a neighbouring Sn)"}}}, "measured": ["The measured isomer shift of its Sn atoms is 2.56 mm/s, against BaSnO₃, at room temperature, by Mössbauer spectroscopy, on a bulk sample (Barros et al., Nanomaterials, 2019).", "The measured quadrupole splitting of its Sn atoms is 0.23 mm/s (quoted by Velten, thesis, 2021)."], "ground_state": {"method": "r²SCAN", "program": "dft", "energy_above_hull_meV_per_atom": 126, "magnetic_order": "none"}, "notes_on_the_results": {"notes": ["At Sn, a coarser mesh of k-points changes the quadrupole splitting by 0.02 mm/s.", "By Löwdin's projections, Sn's valence shell holds 1.55 s and 2.43 p electrons, of which the p orbital along the axis of Vzz holds 0.79 electrons, and the two across it 0.82 each on average. These counts move charge from anions to cations, so they compare only between sites with like neighbours, and to about 0.03 electron. So small an imbalance says little about the gradient. In a few test crystals an s electron was worth about +3.6 mm/s of shift, and a p electron −0.4.", "The remaining notes are on the crystal's structure and ground state.", "Another structure of this formula, a measured one (COD 9008568) in space group Fd-3m, lies 126 meV per atom below the crystal."]}, "run_times": {"this_property": ["r²SCAN single point with electric field gradients, 2 runs (2 atoms): 6 s (8,232 k-points) and 18 s (20,577 k-points) on 4 vCPUs (AMD EPYC).", "r²SCAN single point (2 atoms, 3,993 k-points): 4 s on 4 vCPUs (AMD EPYC).", "Together these used 1.9 vCPU-minutes."]}}